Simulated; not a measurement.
{"material": "amorphous Al₀.₈P₀.₂O₁.₇ on Si", "family": "amorphous insulators on silicon, germanium and other cubic channels", "design": {"channel": "Si", "host": "Al", "guest": "P", "share": 0.2, "nitrogen": 0}, "what": "one periodic stack of amorphous Al₀.₈P₀.₂O₁.₇ and Si(001), with two interfaces", "formula": "Al40O101P10Si88", "method": "A stack is periodic, with two abrupt interfaces on Si(001), and has no native oxide, interlayer, hydrogen or fixed charge. The insulator has just enough extra anions to take the electrons of the faces' cut bonds. The insulator was melted and quenched between the faces by the learned potential PET-MAD, with every mass set to 25 u, under restraints that keep the channel whole, its back bonds free of anions, the anions apart and the film unpolarised. Then r²SCAN relaxed it for up to about eight steps at one k-point, with the channel's inner planes held, and lined up the two sides by the potentials at their atoms. The insulator's edges are medians over 6 cells of the glass alone, which PET-MAD quenched and r²SCAN relaxed. They are from PBE0 with 1/ε∞ of exact exchange, in one snapshot of PET-MAD's zero-point and 300 K vibrations. The channel's edges are HSE06's at r²SCAN's lattice, with the valence edge raised as spin–orbit coupling raises r²SCAN's. The code is our DFT code, but for the channel's lattice and spin–orbit shift and the glass's ε∞, which are VASP's.", "check_against_measurements": {"summary": "This method failed its check, against internal photoemission from one group on 12 channels and photoemission from seven groups on silicon. Between channels, a change in the insulator's conduction edge over the channel's valence edge was 0.68 eV off (root mean square), where 0.5 was allowed and predicting no change gives 0.70. A change of insulator was 0.69 eV off for electrons, against 0.64, and 0.87 for holes, against 0.92. Without silica, both were about twice as far off as predicting no change. Against internal photoemission, the conduction edges of insulators other than silica lay 0.5 eV too low on silicon, on average, and 0.5 eV too high on germanium. Barriers for holes were 0.7 eV too high on average, and Al₂O₃'s and HfO₂'s on silicon 0.9 to 2.3 eV too high. Nine of the alloy channels weren't compared, SiGe among them. The channel's gap, which the barrier for electrons subtracts, is unchecked, as are the density, the permittivity and the bonds.", "properties": {}}, "caveats": ["The potential feels no long-range field, and it sets where the ions near the interface end up, and so the interface's dipole. Melting eight pairs again in r²SCAN moved their mean barriers by up to 0.7 eV, and the standard errors leave that out.", "A stack has a gap if r²SCAN gives it over 0.3 eV at its one k-point. The others are averaged in, and the mean is unsound if they are the majority.", "By our own rule, a cell is partly crystallised if its cations' strongest Bragg peak is over half a perfect crystal's. Glassy ones have 0.15 to 0.4 of it, and some lie between.", "The hybrid's gaps of these glasses can miss those of real films by about 2 eV either way. Silica's is 9.9 eV against a measured 8.9 (Afanas'ev and Stesmans, 2000)."], "why_null": "On silicon, melts by this potential put the conduction edges of Al₂O₃, AlN and ZrO₂ 0.9 to 1.7 eV below those from internal photoemission, so such melts' barriers are left null where the cations are mostly Al or mostly Zr.", "against_photoemission": "This very pair wasn't compared. In the check's Al₂O₃ on Si, the insulator's conduction edge over the channel's valence edge is 1.37 eV below the median of 4 series of measurements (whose values span 0.6 eV), and the barrier for holes is 1.87 eV above the median of 6 series of measurements (whose values span 1.0 eV). This design may miss by another amount.", "this_stack": {"electron_barrier_ev": null, "hole_barrier_ev": null, "r2scan_gap_at_one_k_point_ev": 0.018}, "mean_of_all_stacks": {"electron_barrier_ev": null, "hole_barrier_ev": null, "percent_with_a_gap": 30.0}, "partly_crystallised": false, "strongest_bragg_peak_of_the_cations": 0.252, "mean_atom_of_the_channel_faces": {"bonds_to_insulator_anions": 2.062, "bonds_to_insulator_cations": 0.062, "bonds_along_the_face": 0.0, "share_with_under_four_bonds": 0.0}, "largest_force_left_ev_angstrom": 0.133, "quench_ps": 13.8, "structure_from_learned_potential": {"lattice_angstrom": [[10.88, 0.0, 0.0], [0.0, 10.88, 0.0], [0.0, 0.0, 31.882]], "sites_fractional": [["Si", 0.0285, 0.0253, 0.4236], ["Si", 0.2273, 0.2442, 0.4294], ["Si", 0.9859, 0.4833, 0.4218], ["Si", 0.2807, 0.7772, 0.4288], ["Si", 0.4842, 0.9862, 0.4214], ["Si", 0.7771, 0.2735, 0.4284], ["Si", 0.5179, 0.513, 0.4269], ["Si", 0.7313, 0.7209, 0.4248], ["Si", 0.1288, 0.3758, 0.3813], ["Si", 0.3713, 0.1342, 0.385], ["Si", 0.1339, 0.8764, 0.3845], ["Si", 0.3777, 0.6269, 0.3853], ["Si", 0.6267, 0.3719, 0.3849], ["Si", 0.8747, 0.1248, 0.3848], ["Si", 0.6284, 0.8715, 0.3832], ["Si", 0.8773, 0.6265, 0.3815], ["Si", 0.9998, 0.2495, 0.3409], ["Si", 0.253, 0.0038, 0.3412], ["Si", 0.0039, 0.7543, 0.3418], ["Si", 0.2534, 0.504, 0.3416], ["Si", 0.5009, 0.251, 0.342], ["Si", 0.7513, 0.0002, 0.3419], ["Si", 0.4998, 0.7495, 0.3409], ["Si", 0.7496, 0.4986, 0.341], ["Si", 0.125, 0.125, 0.2986], ["Si", 0.375, 0.375, 0.2986], ["Si", 0.125, 0.625, 0.2986], ["Si", 0.375, 0.875, 0.2986], ["Si", 0.625, 0.125, 0.2986], ["Si", 0.875, 0.375, 0.2986], ["Si", 0.625, 0.625, 0.2986], ["Si", 0.875, 0.875, 0.2986], ["Si", 0.0, 0.0, 0.2559], ["Si", 0.25, 0.25, 0.2559], ["Si", 0.0, 0.5, 0.2559], ["Si", 0.25, 0.75, 0.2559], ["Si", 0.5, 0.0, 0.2559], ["Si", 0.75, 0.25, 0.2559], ["Si", 0.5, 0.5, 0.2559], ["Si", 0.75, 0.75, 0.2559], ["Si", 0.125, 0.375, 0.2133], ["Si", 0.375, 0.125, 0.2133], ["Si", 0.125, 0.875, 0.2133], ["Si", 0.375, 0.625, 0.2133], ["Si", 0.625, 0.375, 0.2133], ["Si", 0.875, 0.125, 0.2133], ["Si", 0.625, 0.875, 0.2133], ["Si", 0.875, 0.625, 0.2133], ["Si", 0.0, 0.25, 0.1706], ["Si", 0.25, 0.0, 0.1706], ["Si", 0.0, 0.75, 0.1706], ["Si", 0.25, 0.5, 0.1706], ["Si", 0.5, 0.25, 0.1706], ["Si", 0.75, 0.0, 0.1706], ["Si", 0.5, 0.75, 0.1706], ["Si", 0.75, 0.5, 0.1706], ["Si", 0.125, 0.125, 0.128], ["Si", 0.375, 0.375, 0.128], ["Si", 0.125, 0.625, 0.128], ["Si", 0.375, 0.875, 0.128], ["Si", 0.625, 0.125, 0.128], ["Si", 0.875, 0.375, 0.128], ["Si", 0.625, 0.625, 0.128], ["Si", 0.875, 0.875, 0.128], ["Si", 0.9982, 0.0037, 0.087], ["Si", 0.2501, 0.252, 0.0844], ["Si", 0.0024, 0.5006, 0.0833], ["Si", 0.2519, 0.7506, 0.0844], ["Si", 0.497, 0.0032, 0.0825], ["Si", 0.7493, 0.2513, 0.0844], ["Si", 0.4976, 0.5028, 0.0852], ["Si", 0.7486, 0.7527, 0.0863], ["Si", 0.1331, 0.3801, 0.0393], ["Si", 0.3718, 0.1329, 0.0388], ["Si", 0.1313, 0.8894, 0.0455], ["Si", 0.3862, 0.6361, 0.0423], ["Si", 0.6234, 0.3787, 0.0426], ["Si", 0.876, 0.1246, 0.0426], ["Si", 0.6254, 0.8727, 0.0418], ["Si", 0.877, 0.6337, 0.0434], ["Si", 0.0208, 0.2301, 0.001], ["Si", 0.2252, 0.0255, 0.9964], ["Si", 0.9913, 0.7821, 0.0058], ["Si", 0.2527, 0.4343, 0.9787], ["Si", 0.4828, 0.2778, 0.9976], ["Si", 0.7696, 0.9805, 0.0003], ["Si", 0.5244, 0.7343, 0.9953], ["Si", 0.7268, 0.5312, 0.004], ["O", 0.7142, 0.8139, 0.7503], ["O", 0.8089, 0.481, 0.7711], ["O", 0.8405, 0.9265, 0.8209], ["O", 0.2675, 0.308, 0.4714], ["Al", 0.0927, 0.8272, 0.6509], ["Al", 0.3651, 0.8709, 0.9227], ["Al", 0.3577, 0.401, 0.5091], ["O", 0.0414, 0.6796, 0.7558], ["O", 0.5992, 0.853, 0.6022], ["O", 0.9108, 0.4351, 0.8986], ["O", 0.0551, 0.0212, 0.8268], ["Al", 0.1756, 0.9813, 0.7897], ["O", 0.7437, 0.2921, 0.728], ["Al", 0.6562, 0.1523, 0.9287], ["O", 0.2606, 0.0606, 0.5853], ["O", 0.0352, 0.5276, 0.4657], ["O", 0.9539, 0.2932, 0.9587], ["O", 0.3746, 0.9919, 0.7276], ["P", 0.5902, 0.545, 0.5433], ["O", 0.0927, 0.6106, 0.8971], ["O", 0.2792, 0.233, 0.7333], ["O", 0.6317, 0.6308, 0.9823], ["Al", 0.1047, 0.8185, 0.732], ["O", 0.6765, 0.4419, 0.5277], ["P", 0.5625, 0.0322, 0.5107], ["O", 0.9889, 0.891, 0.5429], ["O", 0.7212, 0.0359, 0.9573], ["Al", 0.6997, 0.7246, 0.6059], ["O", 0.3836, 0.2805, 0.5453], ["O", 0.1739, 0.9902, 0.5095], ["O", 0.2793, 0.7962, 0.5566], ["O", 0.6344, 0.5739, 0.5912], ["O", 0.59, 0.3085, 0.6018], ["O", 0.2857, 0.7354, 0.9035], ["O", 0.0642, 0.6491, 0.539], ["Al", 0.1619, 0.4608, 0.8186], ["O", 0.4368, 0.9985, 0.5271], ["O", 0.4635, 0.452, 0.4679], ["O", 0.3182, 0.3894, 0.805], ["O", 0.4885, 0.6964, 0.7856], ["O", 0.9074, 0.1927, 0.8547], ["O", 0.2006, 0.3402, 0.9446], ["Al", 0.9359, 0.826, 0.9294], ["Al", 0.9718, 0.7461, 0.5682], ["Al", 0.7558, 0.4632, 0.7142], ["O", 0.2051, 0.1533, 0.8794], ["O", 0.5534, 0.055, 0.4629], ["Al", 0.5917, 0.7152, 0.7456], ["O", 0.9026, 0.5448, 0.7039], ["Al", 0.9693, 0.5318, 0.76], ["Al", 0.9832, 0.2392, 0.5624], ["O", 0.9845, 0.1154, 0.527], ["O", 0.1083, 0.429, 0.7643], ["Al", 0.0798, 0.4964, 0.5167], ["O", 0.8173, 0.2596, 0.5728], ["O", 0.7654, 0.5799, 0.8478], ["O", 0.6292, 0.8259, 0.8742], ["Al", 0.2446, 0.0931, 0.7135], ["Al", 0.2504, 0.3302, 0.8925], ["Al", 0.5857, 0.4548, 0.6289], ["O", 0.3081, 0.0446, 0.8074], ["Al", 0.7541, 0.1923, 0.8427], ["Al", 0.0627, 0.1942, 0.8576], ["O", 0.2922, 0.5022, 0.8885], ["O", 0.7639, 0.0554, 0.7213], ["O", 0.3868, 0.8835, 0.4384], ["O", 0.6581, 0.0952, 0.8759], ["Al", 0.29, 0.9492, 0.5458], ["O", 0.5306, 0.4782, 0.8119], ["O", 0.4217, 0.9819, 0.8827], ["Al", 0.9432, 0.577, 0.8732], ["Al", 0.7227, 0.7853, 0.5166], ["O", 0.1888, 0.8266, 0.781], ["O", 0.7877, 0.7719, 0.468], ["O", 0.231, 0.7314, 0.4725], ["O", 0.1235, 0.1352, 0.4358], ["O", 0.6597, 0.9358, 0.5195], ["Al", 0.7202, 0.2842, 0.5271], ["O", 0.4732, 0.7326, 0.7038], ["O", 0.7726, 0.142, 0.6491], ["O", 0.6009, 0.157, 0.5326], ["O", 0.6172, 0.9803, 0.6678], ["O", 0.7246, 0.4094, 0.6559], ["O", 0.0212, 0.7963, 0.8396], ["O", 0.7463, 0.1279, 0.7881], ["P", 0.7683, 0.0131, 0.6705], ["Al", 0.4529, 0.0656, 0.7756], ["Al", 0.4645, 0.5657, 0.7014], ["O", 0.5339, 0.2112, 0.9563], ["P", 0.1607, 0.0824, 0.6182], ["O", 0.4745, 0.1765, 0.8164], ["O", 0.3973, 0.3994, 0.9865], ["Al", 0.7409, 0.2762, 0.6228], ["O", 0.458, 0.4983, 0.6537], ["P", 0.6977, 0.1718, 0.7442], ["O", 0.7551, 0.24, 0.4768], ["O", 0.8613, 0.7062, 0.9029], ["P", 0.2269, 0.6088, 0.9108], ["O", 0.9803, 0.9661, 0.4689], ["O", 0.0184, 0.3761, 0.5419], ["O", 0.242, 0.5172, 0.5192], ["O", 0.3593, 0.5084, 0.7381], ["O", 0.5614, 0.1523, 0.74], ["Al", 0.7245, 0.709, 0.8744], ["O", 0.6216, 0.5596, 0.7219], ["O", 0.8007, 0.4658, 0.9644], ["O", 0.9858, 0.8131, 0.6929], ["O", 0.0498, 0.7597, 0.9598], ["O", 0.3989, 0.2799, 0.8778], ["Al", 0.3978, 0.5665, 0.793], ["O", 0.2724, 0.9589, 0.955], ["Al", 0.2643, 0.3784, 0.7513], ["O", 0.4597, 0.5078, 0.5469], ["O", 0.0875, 0.9615, 0.6226], ["O", 0.2217, 0.1133, 0.6596], ["O", 0.7547, 0.2802, 0.9214], ["Al", 0.2255, 0.681, 0.5245], ["O", 0.2393, 0.5771, 0.9595], ["P", 0.9627, 0.9223, 0.8446], ["O", 0.9455, 0.945, 0.8918], ["O", 0.6108, 0.6682, 0.5216], ["O", 0.875, 0.8756, 0.9818], ["Al", 0.9045, 0.6825, 0.6729], ["O", 0.4123, 0.9069, 0.6445], ["O", 0.1239, 0.0042, 0.7374], ["Al", 0.7227, 0.9413, 0.7813], ["O", 0.7606, 0.7011, 0.6533], ["O", 0.8061, 0.7475, 0.5633], ["Al", 0.476, 0.3322, 0.8308], ["Al", 0.1148, 0.6991, 0.8058], ["O", 0.6721, 0.3261, 0.8357], ["O", 0.0052, 0.7181, 0.6222], ["O", 0.1115, 0.1205, 0.9843], ["Al", 0.3541, 0.1227, 0.8565], ["O", 0.2167, 0.8107, 0.6878], ["O", 0.5709, 0.9643, 0.8016], ["P", 0.0346, 0.9913, 0.5137], ["P", 0.855, 0.3672, 0.9348], ["Al", 0.4866, 0.2074, 0.575], ["O", 0.4792, 0.8042, 0.9542], ["O", 0.0142, 0.5588, 0.8223], ["Al", 0.5689, 0.9638, 0.8582], ["O", 0.0705, 0.1838, 0.6053], ["O", 0.5182, 0.0716, 0.6046], ["O", 0.2448, 0.6052, 0.8132], ["O", 0.1208, 0.3479, 0.8555], ["P", 0.5346, 0.9521, 0.6285], ["Al", 0.3735, 0.8557, 0.6959], ["O", 0.6261, 0.6173, 0.4348], ["O", 0.8795, 0.3807, 0.4285], ["Al", 0.6979, 0.4711, 0.8133]]}, "structure_after_r2scan": {"lattice_angstrom": [[10.88, 0.0, 0.0], [0.0, 10.88, 0.0], [0.0, 0.0, 31.882]], "sites_fractional": [["Si", 0.0281, 0.0249, 0.4235], ["Si", 0.2265, 0.2411, 0.4295], ["Si", 0.9842, 0.4801, 0.4228], ["Si", 0.2786, 0.7748, 0.4294], ["Si", 0.4815, 0.9814, 0.4216], ["Si", 0.7758, 0.2711, 0.428], ["Si", 0.5164, 0.5108, 0.4277], ["Si", 0.7291, 0.7179, 0.4252], ["Si", 0.1275, 0.3742, 0.3818], ["Si", 0.371, 0.1316, 0.3854], ["Si", 0.1326, 0.8745, 0.385], ["Si", 0.3756, 0.6248, 0.3861], ["Si", 0.6252, 0.3706, 0.3853], ["Si", 0.8737, 0.1232, 0.3847], ["Si", 0.6276, 0.8698, 0.3836], ["Si", 0.8768, 0.6248, 0.3823], ["Si", 0.999, 0.2488, 0.3411], ["Si", 0.2518, 0.0022, 0.3415], ["Si", 0.0027, 0.7527, 0.342], ["Si", 0.252, 0.5025, 0.3417], ["Si", 0.5, 0.2498, 0.342], ["Si", 0.75, 0.9987, 0.3418], ["Si", 0.4983, 0.7477, 0.3414], ["Si", 0.7489, 0.4975, 0.3414], ["Si", 0.125, 0.125, 0.2986], ["Si", 0.375, 0.375, 0.2986], ["Si", 0.125, 0.625, 0.2986], ["Si", 0.375, 0.875, 0.2986], ["Si", 0.625, 0.125, 0.2986], ["Si", 0.875, 0.375, 0.2986], ["Si", 0.625, 0.625, 0.2986], ["Si", 0.875, 0.875, 0.2986], ["Si", 0.0, 0.0, 0.2559], ["Si", 0.25, 0.25, 0.2559], ["Si", 0.0, 0.5, 0.2559], ["Si", 0.25, 0.75, 0.2559], ["Si", 0.5, 0.0, 0.2559], ["Si", 0.75, 0.25, 0.2559], ["Si", 0.5, 0.5, 0.2559], ["Si", 0.75, 0.75, 0.2559], ["Si", 0.125, 0.375, 0.2133], ["Si", 0.375, 0.125, 0.2133], ["Si", 0.125, 0.875, 0.2133], ["Si", 0.375, 0.625, 0.2133], ["Si", 0.625, 0.375, 0.2133], ["Si", 0.875, 0.125, 0.2133], ["Si", 0.625, 0.875, 0.2133], ["Si", 0.875, 0.625, 0.2133], ["Si", 0.0, 0.25, 0.1706], ["Si", 0.25, 0.0, 0.1706], ["Si", 0.0, 0.75, 0.1706], ["Si", 0.25, 0.5, 0.1706], ["Si", 0.5, 0.25, 0.1706], ["Si", 0.75, 0.0, 0.1706], ["Si", 0.5, 0.75, 0.1706], ["Si", 0.75, 0.5, 0.1706], ["Si", 0.125, 0.125, 0.128], ["Si", 0.375, 0.375, 0.128], ["Si", 0.125, 0.625, 0.128], ["Si", 0.375, 0.875, 0.128], ["Si", 0.625, 0.125, 0.128], ["Si", 0.875, 0.375, 0.128], ["Si", 0.625, 0.625, 0.128], ["Si", 0.875, 0.875, 0.128], ["Si", 0.9979, 0.0026, 0.0875], ["Si", 0.2498, 0.2501, 0.0846], ["Si", 0.0021, 0.499, 0.0839], ["Si", 0.2512, 0.7495, 0.085], ["Si", 0.4967, 0.0017, 0.083], ["Si", 0.7492, 0.2499, 0.0848], ["Si", 0.4985, 0.4998, 0.0855], ["Si", 0.7484, 0.7515, 0.0866], ["Si", 0.1282, 0.3749, 0.04], ["Si", 0.3683, 0.1262, 0.0392], ["Si", 0.1279, 0.8844, 0.0462], ["Si", 0.3832, 0.6319, 0.0435], ["Si", 0.6208, 0.3726, 0.0426], ["Si", 0.8724, 0.1201, 0.0433], ["Si", 0.623, 0.8699, 0.0424], ["Si", 0.8735, 0.6277, 0.0442], ["Si", 0.0168, 0.224, 0.0025], ["Si", 0.2193, 0.0188, 0.9975], ["Si", 0.9874, 0.7754, 0.0075], ["Si", 0.2463, 0.4223, 0.9796], ["Si", 0.4782, 0.2705, 0.9984], ["Si", 0.7676, 0.975, 0.0013], ["Si", 0.5221, 0.7291, 0.9971], ["Si", 0.724, 0.525, 0.0048], ["O", 0.7063, 0.8061, 0.7531], ["O", 0.804, 0.4706, 0.7718], ["O", 0.8351, 0.9125, 0.8247], ["O", 0.2672, 0.3055, 0.4713], ["Al", 0.0849, 0.8175, 0.6513], ["Al", 0.357, 0.8598, 0.9244], ["Al", 0.3565, 0.3962, 0.5095], ["O", 0.0326, 0.6698, 0.757], ["O", 0.5945, 0.8461, 0.6034], ["O", 0.9076, 0.4224, 0.8993], ["O", 0.0501, 0.0088, 0.8277], ["Al", 0.1711, 0.9693, 0.7902], ["O", 0.7292, 0.2823, 0.7307], ["Al", 0.6504, 0.1446, 0.9294], ["O", 0.2539, 0.052, 0.5861], ["O", 0.034, 0.5228, 0.4668], ["O", 0.9456, 0.2853, 0.9607], ["O", 0.3658, 0.9799, 0.7294], ["P", 0.5876, 0.5374, 0.5439], ["O", 0.0855, 0.6001, 0.8987], ["O", 0.2717, 0.2224, 0.7349], ["O", 0.6275, 0.6244, 0.9838], ["Al", 0.0969, 0.8078, 0.7326], ["O", 0.6741, 0.4354, 0.5281], ["P", 0.558, 0.0254, 0.511], ["O", 0.9838, 0.8808, 0.5415], ["O", 0.7179, 0.0298, 0.9583], ["Al", 0.6952, 0.7176, 0.6065], ["O", 0.3809, 0.2738, 0.5452], ["O", 0.1689, 0.984, 0.5099], ["O", 0.2751, 0.7903, 0.5573], ["O", 0.6324, 0.566, 0.5919], ["O", 0.5859, 0.3014, 0.6023], ["O", 0.2799, 0.7231, 0.9049], ["O", 0.0616, 0.6405, 0.5402], ["Al", 0.1551, 0.4497, 0.8192], ["O", 0.432, 0.9939, 0.5278], ["O", 0.4638, 0.451, 0.4694], ["O", 0.312, 0.3799, 0.8054], ["O", 0.4833, 0.684, 0.7875], ["O", 0.9007, 0.1766, 0.8563], ["O", 0.197, 0.3269, 0.9453], ["Al", 0.9332, 0.8129, 0.9307], ["Al", 0.9667, 0.7381, 0.568], ["Al", 0.749, 0.4534, 0.7149], ["O", 0.1986, 0.1415, 0.8805], ["O", 0.5493, 0.05, 0.4635], ["Al", 0.5852, 0.7056, 0.7473], ["O", 0.896, 0.535, 0.7043], ["Al", 0.9628, 0.5215, 0.7601], ["Al", 0.9795, 0.2315, 0.5626], ["O", 0.9781, 0.1055, 0.5285], ["O", 0.1027, 0.4204, 0.7644], ["Al", 0.0797, 0.4887, 0.5174], ["O", 0.8139, 0.2563, 0.5723], ["O", 0.7587, 0.5654, 0.8496], ["O", 0.6248, 0.813, 0.8774], ["Al", 0.2373, 0.0832, 0.7143], ["Al", 0.2432, 0.3164, 0.8929], ["Al", 0.5808, 0.4474, 0.6292], ["O", 0.3028, 0.0292, 0.8094], ["Al", 0.749, 0.1765, 0.8424], ["Al", 0.0562, 0.1798, 0.8582], ["O", 0.2833, 0.4896, 0.8891], ["O", 0.7704, 0.0532, 0.7178], ["O", 0.3848, 0.8802, 0.44], ["O", 0.6518, 0.0838, 0.8769], ["Al", 0.2854, 0.943, 0.5458], ["O", 0.5249, 0.4656, 0.8135], ["O", 0.4151, 0.971, 0.8851], ["Al", 0.9376, 0.5647, 0.8741], ["Al", 0.7183, 0.7784, 0.517], ["O", 0.182, 0.8148, 0.7813], ["O", 0.7852, 0.7668, 0.4689], ["O", 0.2281, 0.7277, 0.473], ["O", 0.122, 0.1336, 0.4376], ["O", 0.653, 0.9275, 0.5201], ["Al", 0.717, 0.2778, 0.5263], ["O", 0.466, 0.7233, 0.7059], ["O", 0.7715, 0.1356, 0.6461], ["O", 0.5992, 0.1492, 0.5333], ["O", 0.616, 0.9782, 0.6677], ["O", 0.7191, 0.4006, 0.657], ["O", 0.0185, 0.7843, 0.8409], ["O", 0.7437, 0.1064, 0.7876], ["P", 0.7677, 0.008, 0.6679], ["Al", 0.4473, 0.0501, 0.7771], ["Al", 0.4594, 0.5567, 0.7023], ["O", 0.5275, 0.2025, 0.9571], ["P", 0.1539, 0.0735, 0.6189], ["O", 0.4663, 0.166, 0.8159], ["O", 0.3919, 0.3917, 0.9875], ["Al", 0.7375, 0.2714, 0.622], ["O", 0.4541, 0.4902, 0.6547], ["P", 0.6943, 0.1547, 0.7434], ["O", 0.7502, 0.2339, 0.4761], ["O", 0.8569, 0.6948, 0.9037], ["P", 0.2201, 0.5968, 0.9118], ["O", 0.9766, 0.9636, 0.4683], ["O", 0.0191, 0.3677, 0.5427], ["O", 0.2412, 0.5122, 0.5201], ["O", 0.3542, 0.4984, 0.7388], ["O", 0.5595, 0.1258, 0.7403], ["Al", 0.7183, 0.6944, 0.8764], ["O", 0.6154, 0.5504, 0.7235], ["O", 0.7976, 0.4633, 0.9643], ["O", 0.9792, 0.8021, 0.6935], ["O", 0.0457, 0.7479, 0.9619], ["O", 0.3923, 0.268, 0.8781], ["Al", 0.392, 0.5545, 0.7941], ["O", 0.265, 0.9499, 0.9563], ["Al", 0.2581, 0.3692, 0.7516], ["O", 0.458, 0.4995, 0.5488], ["O", 0.0808, 0.9528, 0.6236], ["O", 0.2143, 0.1039, 0.6606], ["O", 0.7464, 0.2743, 0.9234], ["Al", 0.2218, 0.6755, 0.5247], ["O", 0.2325, 0.5647, 0.9604], ["P", 0.96, 0.9098, 0.8466], ["O", 0.9477, 0.9327, 0.8939], ["O", 0.607, 0.6611, 0.5224], ["O", 0.8722, 0.8682, 0.9832], ["Al", 0.8969, 0.6728, 0.673], ["O", 0.4103, 0.9007, 0.6468], ["O", 0.1172, 0.9947, 0.7385], ["Al", 0.7144, 0.9272, 0.7866], ["O", 0.7523, 0.693, 0.6545], ["O", 0.8011, 0.7407, 0.5641], ["Al", 0.4677, 0.3201, 0.8308], ["Al", 0.109, 0.6875, 0.8063], ["O", 0.6693, 0.3104, 0.8346], ["O", 0.9973, 0.7093, 0.6226], ["O", 0.1065, 0.1144, 0.9854], ["Al", 0.348, 0.1106, 0.8575], ["O", 0.2094, 0.8016, 0.6884], ["O", 0.5625, 0.9505, 0.8056], ["P", 0.0295, 0.9837, 0.5133], ["P", 0.8489, 0.3595, 0.936], ["Al", 0.4836, 0.2004, 0.5747], ["O", 0.4717, 0.7955, 0.956], ["O", 0.0087, 0.5473, 0.8234], ["Al", 0.5619, 0.9497, 0.8616], ["O", 0.0645, 0.1758, 0.6064], ["O", 0.5107, 0.0644, 0.605], ["O", 0.2387, 0.5944, 0.8141], ["O", 0.1146, 0.3336, 0.8551], ["P", 0.5308, 0.9464, 0.6293], ["Al", 0.3663, 0.8456, 0.6967], ["O", 0.6238, 0.6153, 0.436], ["O", 0.8773, 0.3788, 0.4306], ["Al", 0.6928, 0.4575, 0.814]]}, "definitions": "The barrier for holes is the channel's valence edge less the insulator's, and that for electrons is the insulator's conduction edge less the channel's. By our own rule, the glass's valence edge passes over one filled level for every 20 anions, which in oxides usually puts it 0.2 to 0.7 eV under the highest, and with nitrogen can put it further. Its conduction edge passes over up to as many empty levels that are spread over fewer than ten atoms.", "run_times": ["r²SCAN and HSE06 on the channel's crystal in our DFT code (8 atoms): 26 s on 16 vCPUs (Intel Xeon).", "melt, quench and vibrations of the glass with PET-MAD, 6 runs (119 atoms): 1,137 to 1,260 s each on 4 vCPUs (Intel Xeon).", "r²SCAN relaxation of the glass in our DFT code, 6 runs (119 atoms): 108 to 383 s each on 16 vCPUs (AMD EPYC, Intel Xeon).", "levels of the glass in our DFT code, once with HSE06 and twice with dielectric-dependent PBE0, 6 runs (119 atoms): 293 to 445 s each on 16 vCPUs (AMD EPYC).", "melt and quench of the insulator on the channel with PET-MAD, 10 runs (239 atoms): 562 to 1,714 s each on 16 vCPUs (AMD EPYC, Intel Xeon).", "r²SCAN relaxation of the stack in our DFT code, 10 runs (239 atoms): 91 to 303 s each on 16 vCPUs (AMD EPYC, Intel Xeon)."]}